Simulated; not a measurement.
{"formula": "Sr8RhAgAu2", "space_group": "P2/m", "property": "relaxed structure and formation energy", "method": {"name": "r²SCAN", "program": "dft", "known_error": "On alloys and other crystals with few anions or none in our tests, it missed measured formation enthalpies by 0.05 eV per atom and volumes by 1.5% on average. Its competing phases and elements may have used any of our builds. Put on one zero, their energies agreed within 0.13 meV per atom in nine of ten, but about one magnetic run in fifty ended in another state."}, "notes": ["A learned potential took the relaxation's first steps, and DFT finished it. No distortion of lower symmetry was looked for, except any that an order of spins or orbitals brings, so the crystal may be unstable against one.", "The values with spin–orbit coupling rest on a further run, with no atom moved. All the others leave it out.", "The hull is built from a list of measured and predicted phases of these elements, in the same method. Most of those were relaxed by a learned potential and then loosely by DFT, which in a few left the potential's cell as it was.", "In our tests the cohesive energies of 22 transition metals missed by 0.4 eV per atom on average, and a compound carries its elements' errors in proportion.", "The states at the Fermi level are averaged over about 0.1 eV.", "A label such as Sr1 counts that element's sites, in the structure's order.", "The formation energy is relative to fcc Sr (ferromagnetic in r²SCAN, unlike the real metal; the moments lower that metal by about 8 meV per Sr atom), fcc Rh, fcc Ag and fcc Au.", "Our list of phases has no other structure of this formula, so none was compared."], "values": {"formation_energy_eV_per_atom": -0.383, "energy_above_hull_meV_per_atom": 24, "cohesive_energy_eV_per_atom": 2.84, "band_gap_eV": 0.0, "states_at_fermi_level_per_eV_per_atom": 0.59, "unenhanced_sommerfeld_coefficient_mJ_per_K2_per_mol_of_atoms": 1.4, "density_g_per_cm3": 4.43, "volume_Å3_per_atom": 40.77, "magnetic_order": "none", "formation_energy_with_spin_orbit_eV_per_atom": -0.381, "band_gap_with_spin_orbit_eV": 0.0, "states_at_fermi_level_with_spin_orbit_per_eV_per_atom": 0.63, "dimensions_of_bonding": 3, "is_polar": false, "nearest_neighbours_Å": {"Sr–Rh": 2.95, "Sr–Au": 3.12, "Sr–Ag": 3.18}, "neighbours": {"Sr1": "1 Rh at 2.98 Å and 2 Au at 3.17 Å", "Sr2": "2 Au at 3.12 Å and 1 Ag at 3.18 Å", "Sr3": "1 Rh at 2.95 Å, 1 Au at 3.14 Å and 1 Ag at 3.20 Å", "Rh": "6 Sr (4 at 2.95 and 2 at 2.98 Å) [octahedron]", "Ag": "6 Sr (2 at 3.18 and 4 at 3.20 Å) [octahedron, angles 81 to 99°]", "Au": "6 Sr (2 at 3.12, 2 at 3.14 and 2 at 3.17 Å) [octahedron, angles 83 to 93°]"}, "lowest_mixture_of_other_formulas": [{"formula": "Sr3Au2", "space_group": "R-3", "share_of_atoms": 0.417, "formation_energy_eV_per_atom": -0.693, "structure_is_from": "the Materials Project"}, {"formula": "Sr6Rh", "space_group": "Pnma", "share_of_atoms": 0.292, "formation_energy_eV_per_atom": -0.149, "structure_is_from": "Alexandria"}, {"formula": "Sr5Rh2Ag", "space_group": "I4/mcm", "share_of_atoms": 0.167, "formation_energy_eV_per_atom": -0.232, "structure_is_by_analogy": true}, {"formula": "SrAg", "space_group": "Pnma", "share_of_atoms": 0.125, "formation_energy_eV_per_atom": -0.289, "structure_is_from": "the Materials Project"}], "energy_above_that_mixture_meV_per_atom": 24}, "structure": {"cell": {"a": 7.25, "b": 9.078, "c": 7.433, "beta": 90.44}, "sites": [["Sr", "2m", 0.2523, 0, 0.6861], ["Sr", "2n", 0.2723, 0.5, 0.6663], ["Sr", "4o", 0.228, 0.232, 0.1699], ["Rh", "1a", 0, 0, 0], ["Ag", "1b", 0, 0.5, 0], ["Au", "2l", 0.5, 0.2432, 0.5]], "relaxed_in": "r²SCAN", "before_relaxation": {"source": "a calculated one from the Alexandria database", "space_group": "P2/m", "cell": {"a": 7.255, "b": 9.12, "c": 7.457, "beta": 90.41}, "sites": [["Sr", "2m", 0.2459, 0, 0.68], ["Sr", "2n", 0.2655, 0.5, 0.6604], ["Sr", "4o", 0.2336, 0.2318, 0.1641], ["Rh", "1a", 0, 0, 0], ["Ag", "1b", 0, 0.5, 0], ["Au", "2l", 0.5, 0.2435, 0.5]]}}, "notes_on_the_results": {"notes": ["No lower state came from starting with parallel spins."]}, "run_times": {"relaxation_and_ground_state": ["The learned potential PET-MAD, first guess at the structure, which DFT may not use (12 atoms): 14 s on 4 vCPUs (AMD EPYC).", "r²SCAN single point, 2 runs (12 atoms): 24 s (72 k-points, light settings) and 61 s (24 k-points, spin-polarised) on 4 vCPUs (AMD EPYC).", "r²SCAN single point, 2 runs (12 atoms, 72 k-points, spin-polarised, light settings): 14 s each on 16 vCPUs (AMD EPYC).", "r²SCAN relaxation, 2 runs (12 atoms): 19 s (90 k-points, 5 steps) and 23 s (200 k-points, 3 steps) on 16 vCPUs (AMD EPYC).", "r²SCAN single point with band energies (12 atoms, 96 k-points, bands at 174 k-points): 21 s on 16 vCPUs (AMD EPYC).", "r²SCAN single point with density of states (12 atoms, 48 k-points, 384-point k-mesh for the density of states): 18 s on 16 vCPUs (AMD EPYC).", "r²SCAN+SOC single point with density of states (12 atoms, 48 k-points, 384-point k-mesh for the density of states): 83 s on 16 vCPUs (AMD EPYC).", "Together these used 58 vCPU-minutes."]}}